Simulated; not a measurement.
{"formula": "Ba4SiI3", "space_group": "P2/c", "property": "plasma frequency and Fermi velocity", "method": {"name": "r²SCAN+rVV10", "program": "The DFT code and BoltzTraP2 26.3.1", "known_error": "In our tests on 28 metals, its plasma frequencies missed the measured ones by 13% in the median and were mostly too high, most of all in the magnets Fe and FeSn, at 1.7 and 2.6 times the measured."}, "notes": ["BoltzTraP2 interpolated the bands from 664 irreducible k-points. The sums over the Fermi surface are at 300 K, without spin–orbit coupling. The plasma frequency is Drude's, unscreened. All electrons are taken to have one mean free path λ, which isn't calculated. Correlations that make electrons heavier are left out."], "structure": {"cell": {"a": 8.612, "b": 9.879, "c": 8.495, "beta": 109.34}, "sites": [["Ba", "4g", 0.2191, 0.1066, 0.0024], ["Ba", "4g", 0.2301, 0.3555, 0.4772], ["Si", "2e", 0, 0.1322, 0.25], ["I", "2e", 0, 0.6252, 0.25], ["I", "2f", 0.5, 0.3799, 0.25], ["I", "2f", 0.5, 0.8684, 0.25]], "relaxed_in": "r²SCAN+rVV10", "starting_structure": "a calculated one from the Alexandria database"}, "values": {"plasma_frequency_eV": 2.35, "rms_fermi_velocity_1e5_m_per_s": 4.98, "resistivity_times_mean_free_path_1e-16_ohm_m2": 45.6, "lowest_plasma_frequency_eV": 2.26, "highest_plasma_frequency_eV": 2.49, "resistivity_times_mean_free_path_along_best_axis_1e-16_ohm_m2": 39.8, "resistivity_times_mean_free_path_along_worst_axis_1e-16_ohm_m2": 49.3}, "ground_state": {"method": "r²SCAN+rVV10", "program": "dft", "energy_above_hull_meV_per_atom": 0, "magnetic_order": "none"}, "notes_on_the_results": {"notes": ["The plasma frequency is 2.49 eV at 2° from [101], 2.28 along b and 2.26 at 2° from [10−1], with a root mean square of 2.35. On their own k-mesh, these sums have 0.36 states per eV and atom at the Fermi level.", "The resistivity times λ is 39.8 × 10⁻¹⁶ Ω m² at 2° from [101], 49.0 along b and 49.3 along [10−1], with a harmonic mean of 45.6."]}, "run_times": {"this_property": ["r²SCAN+rVV10 single point with band energies, 7 runs (16 atoms, 72 k-points): from 28 s (bands at 40 k-points) to 1.9 min (bands at 664 k-points) on 16 vCPUs, summing to 7.4 min.", "BoltzTraP2, band interpolation and Boltzmann transport, 4 runs (16 atoms): from 2 s (6 bands, 96 irreducible k-points) to 3 s (5 bands, 664 irreducible k-points) on 4 vCPUs (AMD EPYC), summing to 10 s.", "Together these used 2.0 vCPU-hours."]}}